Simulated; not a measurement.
{"formula": "Cu2HgGeSeS3", "space_group": "Cm", "property": "point defect", "of": {"defect": "S vacancy", "site": ["S", "2a", 0.8938, 0, 0.7505]}, "method": {"name": "DD-RSH-CAM supercell at one k-point, with the atoms held where r²SCAN left them after a search in PBEsol, and corrected for its size", "program": "VASP 6.6.1, with our DFT code for the band gap and the permittivities, and pydefect 0.10.1 for the correction", "known_error": "Seven anion vacancies' levels were 0.2 eV from measured ones on average."}, "notes": ["The remaining notes are on the crystal's structure and ground state.", "r²SCAN puts Cu's and Ag's filled d levels too high, so such a compound's gap is typically 0.6 to 1.1 eV too narrow, and can close."], "caution": "Some of these results are doubtful; see the notes after them.", "structure": {"cell": {"a": 7.894, "b": 7.877, "c": 6.596, "beta": 126.21}, "sites": [["Cu", "4b", 0, 0.2351, 0], ["Hg", "2a", 0.4911, 0, 0.4839], ["Ge", "2a", 0.9815, 0, 0.4806], ["Se", "2a", 0.3548, 0, 0.7649], ["S", "2a", 0.8938, 0, 0.7505], ["S", "4b", 0.3546, 0.2751, 0.2156]], "relaxed_in": "r²SCAN", "starting_structure": "a calculated one from the Open Quantum Materials Database"}, "values": {"host_band_gap_eV": 1.26, "stable_charges": [0], "transition_levels": []}, "ground_state": {"method": "r²SCAN", "program": "our DFT code", "energy_above_hull_meV_per_atom": 24, "magnetic_order": "none"}, "notes_on_the_results": {"notes": ["Those differ slightly, which adds to the error of any difference between the runs, and can by itself fail a check.", "Charges from +2 to −2 were calculated, in a supercell of 48 atoms whose images lie 10.3 Å apart. There, at one mean-value k-point, away from Γ, VASP relaxed 13 defect structures with PBEsol, and then, with r²SCAN, the best at each charge that the defect held. A relaxation stops, often at its first step in the second functional, once it is predicted to gain under 4 meV more in the first or 8 meV in the second, and that gain is counted. One that runs out of steps may have up to 50 meV left. The size correction (after Kumagai and Oba) uses a static permittivity of 12.9 to 16.3 by axis, from our DFT code's perturbation theory with r²SCAN. That functional gives this crystal a direct gap of only 0.24 eV, so the permittivity is a rough one, from a coarse k-mesh that avoids the points of high symmetry. Of two sites it is on the one that is lowest at a charge of +2, by 0.00 eV in PBEsol. Its other charges were started only there, and on another site its levels may differ.", "VASP then ran DD-RSH-CAM on three of the defect's structures and on the perfect cell, with the atoms held. Those are the states that were stable in r²SCAN or might become so, and the hybrid hasn't tested any other charge. The valence-band top is the perfect cell's highest level, moved by r²SCAN's step from its k-point to the true top, and the gap of 1.3 eV is DD-RSH-CAM's by our DFT code. These values leave out spin–orbit coupling, which hardly changes the ground state's gap. DD-RSH-CAM's share of exact exchange falls from 100% at short range to 8% at long range, which is the inverse of the crystal's electronic permittivity, and is half way between at 0.4 Å. In our tests DD-RSH-CAM gives Cu₂O its measured gap, but makes those of CuCl, CuBr and CuI 0.5 to 0.8 eV too wide.", "The defect is neutral at every Fermi level, with no level found in the gap. No positive state was found to be stable in the gap. No negative state was found to be stable in the gap (though the crossing (0/−1) lies only 0.22 eV inside the conduction band).", "Counting from the valence-band top, the study from r²SCAN's energies, in HSE06's gap of 0.9 eV, has no level in the gap.", "At a charge of 0, its nearest Ge (at first 2.26 Å away) moves about 0.2 Å inwards, its 2 nearest Cu (at first 2.28 Å away) move about 0.6 Å outwards, and its nearest Hg (at first 2.57 Å away) moves about 0.95 Å inwards."]}, "run_times": {"this_property": ["Our DFT code, r²SCAN DFPT permittivity and Born charges with their ground state (8 atoms, 245 k-points, 11×11×11 k-mesh for the density and further k-points of its own for the field's response): 2.0 min on 16 vCPUs (AMD EPYC).", "Our DFT code, RPA@r²SCAN dielectric matrix at one q-point with its ground state (8 atoms, 4 k-points, 690 empty bands, 150 eV screening cutoff): 17 s on 16 vCPUs (AMD EPYC).", "Our DFT code, DD-RSH-CAM single point (8 atoms, 100 k-points): 81 s on 16 vCPUs (AMD EPYC).", "Our DFT code, DD-RSH-CAM's screened stand-in single point with band energies (8 atoms, 100 k-points, bands at 3 k-points): 2.0 min on 16 vCPUs (AMD EPYC).", "Our DFT code, r²SCAN single point (8 atoms, 60 k-points): 10 s on 4 vCPUs (AMD EPYC).", "Our DFT code, HSE06 single point with band energies, 2 runs (8 atoms, 100 k-points): 84 s (bands at 3 k-points) and 1.8 min (bands at 5 k-points) on 16 vCPUs (AMD EPYC).", "Our DFT code, HSE06 single point (8 atoms, 100 k-points): 56 s on 16 vCPUs (AMD EPYC).", "Our DFT code, r²SCAN single point with band energies (8 atoms, 128 k-points, bands at 4 k-points): 15 s on 4 vCPUs (AMD EPYC).", "Our DFT code, r²SCAN DFPT permittivity and Born charges with their ground state (8 atoms, 60 k-points): 2.8 min on 16 vCPUs (AMD EPYC).", "Our DFT code, r²SCAN DFPT Γ-point phonons with their ground state (8 atoms, 60 k-points): 13 min on 16 vCPUs (AMD EPYC).", "pydefect, finite-size charge corrections, 14 runs: 2 to 3 s each on 4 vCPUs, summing to 33 s.", "Its runs, timed or not, include those on the perfect crystal, and the semilocal search for the defect's structures."]}}